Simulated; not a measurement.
{"formula": "Ti10Ga6N", "space_group": "P-31m", "property": "phonon-limited electrical resistivity", "method": {"name": "An attempt at harmonic phonons and their coupling to each spin's electrons by linear response in PBEsol, without spin–orbit coupling", "program": "dft", "known_error": "It leaves out magnons and disorder of the spins, and in our tests it gave 0.24 to 0.79 times the measured resistivities of seven magnets that are ordered at 300 K, and Fe's current a polarisation of 21%, against 77% measured in a film (arXiv:2412.20531)."}, "notes": ["It's in PBEsol since we don't run r²SCAN's linear response on magnets.", "The remaining notes are on the crystal's structure and ground state.", "r²SCAN can give a metal moments that are too large, or that the real one lacks, and can choose the wrong order."], "structure": {"cell": {"a": 7.562, "c": 5.277}, "sites": [["Ti", "2c", "1/3", "2/3", 0], ["Ti", "2d", "1/3", "2/3", 0.5], ["Ti", "6k", 0.2298, 0, 0.2375], ["Ga", "6k", 0.3999, 0, 0.7446], ["N", "1a", 0, 0, 0]], "relaxed_in": "r²SCAN", "starting_structure": "a guess, made by putting other elements into another crystal's structure, and relaxing or resizing it with learned potentials"}, "values": {"resistivity_300K_microohm_cm": null}, "ground_state": {"method": "r²SCAN", "program": "dft", "energy_above_hull_meV_per_atom": 4, "magnetic_order": "ferromagnetic"}, "notes_on_the_results": {"notes": ["No value is given. PBEsol loses its moments, so the response would be of another state than the ground state's. Either state may be the real one."]}, "run_times": {"this_property": ["PBEsol single point, 2 runs (17 atoms): 22 s (45 k-points, spin-polarised) and 25 s (490 k-points) on 4 vCPUs (AMD EPYC).", "PBEsol single point (17 atoms, 490 k-points, spin-polarised): 21 s on 16 vCPUs (AMD EPYC).", "PBEsol relaxation (17 atoms, 175 k-points, 6 steps): 11 s on 16 vCPUs (AMD EPYC).", "Together these used 12 vCPU-minutes."]}}